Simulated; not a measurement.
{"fragment": "chd", "formula": "C6H8", "covered_by": "cymene*, 1 in the cell, or 0.6 a nm²", "abbreviations": {"cymene": "p-cymene, C10H14", "chd": "1,3-cyclohexadiene, C6H8"}, "face": "Ru(0001)", "about": "Part of a network of reactions for the thermal atomic layer deposition of Ru on itself. The slab was cut from the crystal at rev-vdW-DF2's lattice (a = 2.711, c = 4.276 Å), and is 6.4 Å thick, with its lowest 50% of atoms held. In rev-vdW-DF2's tests of this slab with Cl, CO and an adatom, a finer k-mesh than the energies' moved an energy of adsorption by up to 0.01 eV (0.5%), a wider cell (where the site was the same) by 0.01 eV (0.6%), and more held layers by 0.07 eV (3.3%), where the percentages are of those energies' mean size.", "method": "Plane-wave PAW DFT in our DFT code. rev-vdW-DF2 made the structures and vibrations, from starts that learned potentials proposed, and r²SCAN+rVV10, optB88-vdW and RPBE are single points on those structures. optB88-vdW is close kin to rev-vdW-DF2, so their agreement shows little. RPBE has no dispersion, so it binds large fragments too weakly, to the slab and to each other. A star marks what is adsorbed. Energies are electronic, with no zero-point energy unless they say so. PET-MAD ran with D3 dispersion. The slab is Ru100, with its lowest 50 atoms held, in a cell of 1.59 nm² by 25 Å, with a dipole correction. Its k-mesh is 2×2 shifted for structures and 3×3 shifted for energies, which are extrapolated from a Gaussian smearing of 0.2 eV. Each energy had a search for lower electronic states. rev-vdW-DF2's also tested for a magnet, and the other methods have spin only where it found one. In a bond or a structure the slab's atoms are marked (s) and the layer's (l), and z is from the slab's highest atom under the layer alone. Atoms count as bonded within 1.22 times the sum of their covalent radii plus 0.1 Å, and hollows of different stacking aren't told apart. Wavenumbers are with the slab held still, so by the reduced mass the stretch of a bond to one of its atoms is too low, by up to about half where that atom is much the lighter. The layer is held still too, so the stretch of a heavy atom's bond to one of its light atoms can be several times too low. The layer's copies are spectators, and whatever the equation names is added to them. Every structure has that same count, which stay whole on the slab but are arranged anew, and its energy is taken against the layer alone, as its own search arranged it, which needn't be the lowest way. What is added can squeeze the spectators into the rest of a small cell, which can cost more than on a wide face at this coverage. Only a metal atom that is added, bare or in a complex, may bond to spectators, and not if one of its ligands is their like. Any other bond to one counts as another species, and so as another step. Whether such a layer would form, or last at a process's temperature, isn't tested here.", "the_layer_alone_in_rev-vdW-DF2": {"copies_by_their_bonds": {"C to 1 Ru (×5); H to 1 Ru": 1}}, "known_errors": ["Against 9 binding energies of H, O and small molecules on Ru, Rh and Ir, derived from measurements, the mean absolute error was 0.33 eV (29% of the mean size) in rev-vdW-DF2, 0.49 (43%) in r²SCAN+rVV10, 0.33 (29%) in optB88-vdW and 0.29 (25%) in RPBE. In rev-vdW-DF2, all of them were too strong. RPBE's error is mostly that of NH₃ and two alkanes, which it binds too weakly or not at all. In rev-vdW-DF2, 7 differences between them of over 0.2 eV (0.61 on average) were 25% off, and 100% had the right sign. So rev-vdW-DF2 missed our pass mark (0.2 eV and 25%, with differences under 50% off and 85% right in sign). Trends between faces are barely tested. No measured case had a halogen, a precursor or a large ligand, or was on Mo or a compound.", "That check is of clean faces. Among spectators only two values were checked, water's binding among O on Ru and CO's barrier to burning among O on Rh (with 0.44 of a layer, against the measured 0.5), and the mean absolute error was 0.18 eV (20% of the mean size) in rev-vdW-DF2, 0.33 (37%) in r²SCAN+rVV10, 0.18 (21%) in optB88-vdW and 0.27 (30%) in RPBE. These are too few for a pass.", "A lower arrangement may exist. A fragment that is no step's reactant has seldom had such a start.", "Of 161 random states and tops on covered faces, a search twice as long from another seed found one lower by over 0.1 eV for 29 (18%), by 1.12 eV at most, and only a higher one for 25. It found one for 1 of the 2 that had none.", "In 14 random cases with no spin in the narrower cells, VASP's r²SCAN+rVV10 gave the saddles' heights over their two ends within 0.008 eV of this program's on average (1.0% of their mean size), and 0.04 eV at worst."], "search": "The learned potential PET-MAD relaxed 73 starts, and then 32 changes to the lowest. Some were set aside, as it broke up (5 starts). Another learned potential relaxed the lowest again. DFT relaxed 4 of the proposed structures.", "reaction": "chd(g) → chd*", "its_energy_eV": {"covered": {"rev-vdW-DF2": -2.17, "r²SCAN+rVV10": -2.53, "optB88-vdW": -2.04, "RPBE": -0.35, "range": "2.18 eV, 123% of their mean size (0.49 eV without RPBE)", "signs": "agree"}, "clean": {"rev-vdW-DF2": -2.48, "r²SCAN+rVV10": -2.89, "optB88-vdW": -2.29, "RPBE": -0.72}}, "rise_from_the_clean_face_eV": {"rev-vdW-DF2": 0.31, "r²SCAN+rVV10": 0.36, "optB88-vdW": 0.25, "RPBE": 0.37, "range": "0.12 eV, 37% of their mean size (0.11 eV without RPBE)", "signs": "agree"}, "in_rev-vdW-DF2": {"bonded": "C to 1 Ru (×3); C to 2 Ru; H to 1 Ru", "bonded_on_the_clean_face": "C to 1 Ru (×3); C to 2 Ru; H to 1 Ru", "bonds_to_the_slab_Å": {"C1–Ru(s)": [2.16], "C3–Ru(s)": [2.37, 2.46], "C5–Ru(s)": [2.17], "H12–Ru(s)": [1.9], "C13–Ru(s)": [2.26]}, "own_bonds_Å": {"C1–C3": 1.46, "C3–C5": 1.45, "C5–C7": 1.51, "C7–C10": 1.53, "C10–H12": 1.15, "C1–C13": 1.43, "C10–C13": 1.52}, "bader_charge_e": -0.37, "bader_charges_e": {"C1": -0.11, "C3": -0.17, "C5": -0.11, "C7": 0.06, "C10": 0.02, "C13": -0.12}, "work_function_eV": {"the_layer_alone": 4.25, "with_it": 3.8}, "wavenumbers_cm-1": "78 94 103 202 242 287 384 409 502 518 552 694 763 772 813 832 851 886 925 973 982 1044 1078 1099 1128 1188 1230 1270 1307 1344 1356 1387 1414 1508 2358 2776 2861 2912 2939 3003 3027 3039", "to_the_nearest_spectators_Å": ["H6–H(l) 2.44"], "structure_Å": "C1 0.00 0.00 2.13; H2 0.27 -1.00 2.49; C3 1.08 0.97 1.94; H4 2.12 0.58 2.08; C5 0.84 2.37 2.21; H6 1.73 2.94 2.51; C7 -0.40 2.70 2.99; H8 -0.21 2.46 4.06; H9 -0.62 3.78 2.94; C10 -1.64 1.90 2.55; H11 -2.39 1.90 3.36; H12 -2.23 2.54 1.80; C13 -1.35 0.46 2.17; H14 -2.10 -0.26 2.52; Ru(s) -0.68 -0.05 0.08; Ru(s) 2.13 -0.03 -0.04; Ru(s) 0.77 2.34 0.04; Ru(s) -2.01 2.34 -0.07; H(l) 2.42 5.23 2.99"}, "notes": ["Some of the clean face's values are from a cell of another width."], "run_times": ["a search for a fragment's layers with the learned potential PET-MAD (244 atoms): 3,726 s on 16 vCPUs (AMD EPYC).", "anneals by molecular dynamics, and relaxations with a learned potential, and not DFT (124 atoms): 136 s on one shared H100.", "relaxations with a learned potential, and not DFT, 2 runs (124 to 138 atoms): 1 to 2 s each on one shared H100.", "rev-vdW-DF2 relaxation of a slab in our DFT code, 9 runs (124 to 138 atoms): 252 to 1,800 s each on 16 vCPUs (AMD EPYC, Intel Xeon).", "a run of our DFT code that needed more memory (124 atoms): 637 s on 16 vCPUs (AMD EPYC).", "rev-vdW-DF2 single point on a slab in our DFT code, with a search for lower electronic states (124 atoms): 344 s on 32 vCPUs (AMD EPYC).", "a search for a fragment's poses with the learned potential PET-MAD (114 atoms): 1,292 s on 16 vCPUs (Intel Xeon).", "a search for a fragment's poses among spectators with the learned potential PET-MAD (138 atoms): 468 s on 16 vCPUs (AMD EPYC).", "r²SCAN+rVV10 single point on a slab in our DFT code, with a search for lower electronic states, 2 runs (124 to 138 atoms): 345 to 819 s each on 16 vCPUs (AMD EPYC, Intel Xeon).", "optB88-vdW single point on a slab in our DFT code, with a search for lower electronic states, 2 runs (124 to 138 atoms): 95 to 205 s each on 16 vCPUs (AMD EPYC, Intel Xeon).", "RPBE single point on a slab in our DFT code, with a search for lower electronic states, 2 runs (124 to 138 atoms): 77 to 138 s each on 16 vCPUs (AMD EPYC, Intel Xeon).", "rev-vdW-DF2 single point on a slab in our DFT code, with a search for lower electronic states, 3 runs (124 to 138 atoms): 85 to 2,885 s each on 16 vCPUs (AMD EPYC, Intel Xeon).", "rev-vdW-DF2 force constants of an adsorbate by finite differences in our DFT code, 3 runs (138 atoms): 980 to 1,595 s each on 16 vCPUs (AMD EPYC, Intel Xeon)."]}